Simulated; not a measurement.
{"formula": "Tm2CdS4", "space_group": "Fd-3m", "property": "the gap in a hybrid made for molecules, with unscreened exchange at long range", "method": {"name": "a long-range corrected hybrid, starting from the crystal as relaxed in r²SCAN", "program": "dft", "settings": {"hybrid": "CAM-B3LYP"}, "run_in": "CAM-B3LYP", "as_run": ["The DFT code calculated the crystal as relaxed in r²SCAN, with no atom moved, in CAM-B3LYP, which has 19% exact exchange at short range and 65% at long range, with parameters fitted to molecules."], "in_general": "CAM-B3LYP (Yanai et al., 2004) and LC-ωPBE (Vydrov and Scuseria, 2006) lack a crystal's screening. Spin–orbit coupling and zero-point motion are left out. Allowing for those, in our tests CAM-B3LYP's gaps were 1 to 3 eV too wide in semiconductors and main-group oxides, and LC-ωPBE's 4 to 5, reaching 5 and 7 with partly filled d shells. CAM-B3LYP was within about 1 eV in alkali halides and alkaline-earth fluorides. The DFT code gives the levels and the moments. Our own scripts find the band edges, taking levels between the k-mesh's points from a like hybrid of shorter range.", "caveats": ["The 4f electrons of Tm are held in the core, so these bands lack their levels, some of which may really lie inside a gap.", "Our PAW files hold the 4f electrons of Tm in the core, as those of a trivalent ion, so its 4f moments and levels are left out unless a method treats that shell by name."]}, "notes": ["The DFT code calculated the crystal as relaxed in r²SCAN, with no atom moved, in CAM-B3LYP, which has 19% exact exchange at short range and 65% at long range, with parameters fitted to molecules.", "The 4f electrons of Tm are held in the core, so these bands lack their levels, some of which may really lie inside a gap."], "structure": {"origin_choice": 2, "cell": {"a": 11.113}, "sites": [["Tm", "16c", 0, 0, 0], ["Cd", "8b", 0.375, 0.375, 0.375], ["S", "32e", 0.2422, 0.2422, 0.2422]], "relaxed_in": "r²SCAN", "starting_structure": "a calculated one from the Materials Project"}, "values": {"band_gap_by_CAM-B3LYP_in_eV": 4.86}, "notes_on_the_results": {"notes": ["Band gap (CAM-B3LYP): 4.86 eV, direct, at Γ. r²SCAN's own gap is 1.61 eV, and direct."]}, "run_times": {"this_calculation": ["CAM-B3LYP single point (14 atoms, 3×3×3 k-mesh): 28 s on 16 vCPUs (AMD EPYC).", "The DFT code, double-range-separated hybrid single point with band energies (14 atoms, 3×3×3 k-mesh, bands at 1 k-point): 43 s on 16 vCPUs (AMD EPYC).", "Together these used 19 vCPU-minutes."]}}